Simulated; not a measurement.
{"formula": "CaRu2Sb2", "space_group": "I4/mmm", "property": "relaxed structure and formation energy", "method": {"name": "r²SCAN", "program": "dft", "known_error": "On compounds other than oxides and halides in our tests, it missed measured formation enthalpies by 0.06 eV per atom and volumes by 1.6% on average. Its competing phases and elements may have used any of our builds. Put on one zero, their energies agreed within 0.13 meV per atom in nine of ten, but about one magnetic run in fifty ended in another state."}, "notes": ["A learned potential took the relaxation's first steps, and DFT finished it. No distortion of lower symmetry was looked for, except any that an order of spins or orbitals brings, so the crystal may be unstable against one.", "The values with spin–orbit coupling rest on a further run, with no atom moved. All the others leave it out.", "The hull is built from a list of measured and predicted phases of these elements, in the same method. Most of those were relaxed by a learned potential and then loosely by DFT, which in a few left the potential's cell as it was.", "In our tests the cohesive energies of 22 transition metals missed by 0.4 eV per atom on average, and a compound carries its elements' errors in proportion.", "The states at the Fermi level are averaged over about 0.1 eV.", "The formation energy is relative to fcc Ca, hcp Ru and rhombohedral Sb.", "Our list of phases has no other structure of this formula, so none was compared."], "values": {"formation_energy_eV_per_atom": -0.451, "energy_above_hull_meV_per_atom": 80, "cohesive_energy_eV_per_atom": 4.4, "band_gap_eV": 0.0, "states_at_fermi_level_per_eV_per_atom": 0.32, "unenhanced_sommerfeld_coefficient_mJ_per_K2_per_mol_of_atoms": 0.76, "density_g_per_cm3": 7.43, "volume_Å3_per_atom": 21.71, "magnetic_order": "none", "formation_energy_with_spin_orbit_eV_per_atom": -0.446, "band_gap_with_spin_orbit_eV": 0.0, "states_at_fermi_level_with_spin_orbit_per_eV_per_atom": 0.32, "dimensions_of_bonding": 3, "is_polar": false, "nearest_neighbours_Å": {"Ru–Sb": 2.56, "Ca–Sb": 3.46}, "neighbours": {"Ca": "8 Sb at 3.46 Å and 8 Ru at 3.55 Å [2 more Sb at 4.07 Å]", "Ru": "4 Sb at 2.56 Å, 4 Ru at 3.13 Å and 4 Ca at 3.55 Å", "Sb": "4 Ru at 2.56 Å, 1 Sb at 2.96 Å and 4 Ca at 3.46 Å [1 more Ca at 4.07 Å]"}, "lowest_mixture_of_other_formulas": [{"formula": "Ca5Sb4", "space_group": "Cmce", "share_of_atoms": 0.36, "formation_energy_eV_per_atom": -1.189, "structure_is_by_analogy": true}, {"formula": "RuSb2", "space_group": "Pnnm", "share_of_atoms": 0.36, "formation_energy_eV_per_atom": -0.286, "structure_is_from": "the Materials Project"}, {"formula": "Ru", "share_of_atoms": 0.28}], "energy_above_that_mixture_meV_per_atom": 80}, "structure": {"cell": {"a": 4.422, "c": 11.102}, "sites": [["Ca", "2a", 0, 0, 0], ["Ru", "4d", 0, 0.5, 0.25], ["Sb", "4e", 0, 0, 0.3668]], "relaxed_in": "r²SCAN", "before_relaxation": {"source": "a calculated one from the Alexandria database", "space_group": "I4/mmm", "cell": {"a": 4.456, "c": 11.155}, "sites": [["Ca", "2a", 0, 0, 0], ["Ru", "4d", 0, 0.5, 0.25], ["Sb", "4e", 0, 0, 0.3669]]}}, "notes_on_the_results": {"notes": ["The relaxed crystal is itself among the listed phases, one built by analogy with a form of CaRu₂As₂.", "No lower state came from starting with parallel spins."]}, "run_times": {"relaxation_and_ground_state": ["The learned potential PET-MAD, first guess at the structure, which DFT may not use (5 atoms): 12 s on 4 vCPUs (AMD EPYC).", "r²SCAN single point, 5 runs (5 atoms): from 6 s (288 k-points, light settings) to 11 s (288 k-points, spin-polarised, light settings) on 4 vCPUs (AMD EPYC), summing to 44 s.", "r²SCAN relaxation (5 atoms, 400 k-points, 5 steps): 15 s on 4 vCPUs (AMD EPYC).", "r²SCAN single point with band energies (5 atoms, 400 k-points, bands at 184 k-points): 19 s on 4 vCPUs (AMD EPYC).", "r²SCAN single point with density of states (5 atoms, 243 k-points, 1,944-point k-mesh for the density of states): 12 s on 4 vCPUs (AMD EPYC).", "r²SCAN+SOC single point with density of states (5 atoms, 243 k-points, 1,944-point k-mesh for the density of states): 14 s on 16 vCPUs (AMD EPYC).", "Together these used 11 vCPU-minutes."]}}